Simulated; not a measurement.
{"formula": "Rb2S2O3·H2O", "space_group": "C2/m", "property": "orbital make-up of the electronic states", "method": {"name": "r²SCAN, with Löwdin's projections of the states", "program": "our DFT code", "known_error": "In our tests on 61 crystals, our DFT code and VASP agreed within 0.05 eV on a centre and 1 point on a share nine times in ten, but another choice of orbitals often changes a share by 10 to 60% of itself, and typically moves a centre by 0.1 eV, or by 0.3 for an early metal's d and 0.7 for a metal's p."}, "notes": ["Our DFT code projects the states on free atoms' orbitals, made orthogonal by Löwdin's method, and our own script averages over energy, so counts and shares are approximate.", "A shell's centre is the mean energy of the middle 80% of its filled states, over all its element's atoms, and its marks are the means around their 10% and 90% points. Its count includes its share of the bonds, so a formally empty shell has one too.", "What a shell has below the lowest energy that is counted, as in the 2s bands of N, O and F, is left out, so its count can be short.", "Energies are from the valence-band top, and states are counted down to −12 eV, or −17 for Rb 4p. A shell may have gaps between its marks, so its centre is a mean and needn't be a level. Weight in a distant band can pull a mark far out, and the centre too.", "The shares of the highest filled and the lowest empty state are means over any states that are degenerate with them. Those within 0.3 eV can differ, since a flatter band nearby can outweigh that state.", "These states are calculated without spin–orbit coupling, which would split Rb 4p.", "The remaining notes are on the crystal's structure and ground state.", "The gap in r²SCAN is typically 20 to 30% too narrow, by our tests."], "caution": "Some of these results are doubtful; see the notes after them.", "structure": {"cell": {"a": 10.313, "b": 5.938, "c": 11.871, "beta": 114.82}, "sites": [["Rb", "4i", 0.1316, 0, 0.4281], ["Rb", "4i", 0.3277, 0, 0.8301], ["H", "4i", -0.0526, 0, 0.0878], ["H", "4i", 0.1136, 0, 0.1342], ["S", "4i", 0.3193, 0, 0.1246], ["S", "4i", 0.4113, 0, 0.3149], ["O", "4i", 0.0358, 0, 0.1617], ["O", "4i", 0.4324, 0, 0.6432], ["O", "8j", 0.1369, 0.2953, 0.6432]], "relaxed_in": "r²SCAN", "starting_structure": "a calculated one from the Materials Project"}, "values": {"filled_shells": {"Rb 4p": {"electrons_per_atom": 6.0, "centre_eV": -9.65, "lower_mark_eV": -10.0, "upper_mark_eV": -9.1}, "H 1s": {"electrons_per_atom": 0.4, "centre_eV": -7.81, "lower_mark_eV": -8.9, "upper_mark_eV": -4.0}, "S 3p": {"electrons_per_atom": 3.0, "centre_eV": -2.38, "lower_mark_eV": -6.6, "upper_mark_eV": -0.3}, "O 2p": {"electrons_per_atom": 4.9, "centre_eV": -3.86, "lower_mark_eV": -7.7, "upper_mark_eV": -1.5}}, "shares_within_0.3_eV_of_the_valence_band_top_percent": {"S 3p": 81, "O 2p": 17, "the rest": 2}, "shares_within_0.3_eV_of_the_conduction_band_bottom_percent": {"S 3p": 27, "O 2p": 11, "H 1s": 6, "the rest": 56}, "shares_of_the_highest_filled_state_percent": {"S 3p": 82, "O 2p": 17, "the rest": 1}, "shares_of_the_lowest_empty_state_percent": {"S 3p": 17, "O 2p": 9, "H 1s": 6, "the rest": 68}}, "ground_state": {"method": "r²SCAN", "program": "our DFT code", "energy_above_hull_meV_per_atom": 44, "magnetic_order": "none"}, "notes_on_the_results": {"notes": ["The highest energy at which Rb 4p holds most of the states is −9.32 eV, and the next band begins 0.20 eV above that.", "The rest of the states lies in shells that aren't named, such as most elements' outer s, or in no orbital, as between the atoms. At the conduction-band bottom it is so large that the named shells are a poor description. Most metals' empty p shells aren't projected on, so their neighbours' counts and shares take in part of that weight.", "The remaining notes are on the crystal's structure and ground state.", "The crystal's relaxation moved far from the starting structure."]}, "run_times": {"this_property": ["Our DFT code, r²SCAN single point with density of states (20 atoms, 5×5×5 k-mesh, 11×11×11 k-mesh for the density of states): 53 s on 16 vCPUs (AMD EPYC)."]}}